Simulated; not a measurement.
{"formula": "NaAgUSe3", "space_group": "Cmcm", "property": "refractive index and optical absorption", "method": {"name": "r²SCAN+rVV10 by independent particles, moved to HSE06's gap, without excitons, local fields, phonons or spin–orbit coupling", "program": "dft", "known_error": "We have no test on magnets, and in our tests on 54 other crystals with direct gaps over 1.2 eV, it missed the refractive index measured below the gap by 3% on average."}, "notes": ["Spin–orbit coupling, which is left out, splits a partly filled f shell, and may change the gap and this spectrum markedly.", "The onsets share the error of HSE06's gap. We have no test on such magnets, and in our tests on four magnetic dioxides of actinides HSE06 missed the measured gap by 0.3 eV on average.", "The remaining notes are on the crystal's structure and ground state.", "A partly filled 5f shell has several states in r²SCAN, and a calculation can end in one that is up to 0.1 eV per atom above the lowest, with another gap and another ranking of the magnetic orders.", "The ground state's moments on uranium are the spins alone, without the orbital moments that spin–orbit coupling brings. The real moments on uranium, and their order, may be quite different, or they may vanish.", "r²SCAN puts the filled 5f levels of uranium too high and the empty ones too low, so the real gap may be much wider than r²SCAN's.", "r²SCAN+rVV10 can choose the wrong magnetic order, or give one to a crystal that really has none."], "caution": "Some of these results are doubtful; see the notes after them.", "values": {"refractive_index_at_long_wavelengths": 2.52, "electronic_permittivity": 6.33, "refractive_index_at_589_nm": 2.77, "refractive_index_at_589_nm_by_polarisation": {"along a": 2.81, "along b": 2.51, "along c": 2.97}, "birefringence_at_long_wavelengths": 0.217, "birefringence_at_589_nm": 0.451, "abbe_number": null, "onset_of_direct_absorption_at_1_per_μm_eV": 2.34, "onset_above_band_gap_eV": 0.18, "onset_of_direct_absorption_at_10_per_μm_eV": 2.43, "direct_absorption_at_589_nm_per_μm": 0, "efficiency_of_an_ideal_solar_cell_0.5_μm_thick_by_direct_absorption_percent": 13.5}, "structure": {"cell": {"a": 4.185, "b": 13.396, "c": 10.801}, "sites": [["Na", "4c", 0, 0.2485, 0.25], ["Ag", "4c", 0, 0.5346, 0.25], ["U", "4a", 0, 0, 0], ["Se", "4c", 0, 0.9142, 0.25], ["Se", "8f", 0, 0.3606, 0.5507]], "relaxed_in": "r²SCAN+rVV10", "starting_structure": "a calculated one from the Open Quantum Materials Database"}, "ground_state": {"method": "r²SCAN+rVV10", "program": "dft", "energy_above_hull_meV_per_atom": 14, "magnetic_order": "antiferromagnetic"}, "notes_on_the_results": {"notes": ["Every transition is moved up by 1.51 eV, which makes the least direct gap 2.19 eV, as in HSE06. The band gap in HSE06 is 2.16 eV, and without phonons nothing is absorbed between the two.", "The transition across r²SCAN+rVV10's least direct gap is forbidden or nearly so: its Kane energy 2|p|²/m is under 0.01 eV. The first transition at that point whose mean Kane energy is 1 eV or more lies 2.21 eV higher.", "Some polarisation reaches 1 per μm at 2.32 eV, and at 2.40 eV all of them do, a spread of 0.09 eV. By axis, it is first reached at 2.37 eV along a, 2.40 eV along b and 2.32 eV along c.", "Up to 9 eV, the mean ε₂, smoothed by 0.1 eV, has 5 peaks, of which the lowest in energy and the most prominent are 2.5 at 2.5 eV, 8.1 at 5.4 eV, 7.5 at 6.2 eV and 7.0 at 6.9 eV.", "The mean index doesn't rise from 656 nm to 486, where it is 2.69 and 2.61, so it has no Abbe number.", "Sunlight (AM1.5G) offers 11.3 mA/cm² above the band gap of 2.16 eV, of which a film 500 nm thick on a mirror, with no reflection at its front, absorbs 7.9. With only the radiative loss of a perfect absorber with that gap, a film's efficiency would be 13.5%. That is as uncertain as the absorption near the edge.", "The shift exceeds the gap that it corrects, so the strength of the absorption near the edge is uncertain. Where that absorption is strong, the index is uncertain too, even at long wavelengths. In a magnet one shift for all transitions is crude, and those within an ion's own shell, which colour many such crystals, are missing. Its magnetic order, with its orbitals, has less symmetry than the given structure, and so adds to any difference between polarisations. Domains, or warmth, would average that part out. With uranium, spin–orbit coupling could lower the edge by anything from almost nothing to about 1.2 eV, and no value from this spectrum is corrected for that. If p, d or f levels of uranium form a band edge, spin–orbit coupling mixes them, which can brighten a weak or forbidden transition, though not one that parity forbids, and can shrink the spread between polarisations. r²SCAN+rVV10 misplaces the f levels of uranium, so the transitions from or to them are unreliable.", "The order of its spins splits polarisations that the given structure makes alike, so the spread of the onsets is unsure, and the birefringence may owe something to that order.", "The remaining notes are on the crystal's structure and ground state.", "In its magnetic order, a distortion strains the crystal by up to 0.3% and shifts atoms by up to 0.01 Å, which is averaged out in the structure that is given."]}, "run_times": {"this_property": ["HSE06 single point with band energies, 2 runs (24 atoms, 12 k-points, bands at 7 k-points, spin-polarised): 27 to 72 min each on 32 vCPUs (AMD EPYC).", "PBEsol+U single point, 2 runs (24 atoms, 4 k-points, spin-polarised): 43 s to 8.2 min each on 4 vCPUs (Intel Xeon).", "PBEsol+U search for the lowest filling of the orbitals (24 atoms, 4 k-points, spin-polarised, light settings): 13 min on 4 vCPUs (Intel Xeon).", "r²SCAN+rVV10 single point with independent-particle optics (24 atoms, 72 k-points, 158 empty bands, k·p interpolation between the k-points, spin-polarised): 79 min on 32 vCPUs (Intel Xeon).", "r²SCAN+rVV10 single point with independent-particle optics (24 atoms, 72 k-points, 1 k-point for the optics, 84 empty bands, spin-polarised): 15 min on 16 vCPUs (AMD EPYC).", "Together these used 100 vCPU-hours."]}}